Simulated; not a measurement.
{"reaction": "SiCl3(OMe) → SiHCl3 + HCHO", "what": "β-Hydride elimination from OMe in trichloro(methoxy)silane, in the gas", "ligands": {"OMe": "methoxo"}, "about": "Each species is calculated as one uncharged molecule in vacuum, in its lowest form found, whatever its form in a real solid, liquid or vapour. Molecules are chosen to fill series, and some have never been made.", "series": ["β-Hydride elimination from OMe in MCl3(OMe), in the gas", "β-Hydride elimination from X in SiCl3X, in the gas", "β-Hydride elimination from OMe in Si(OMe)Z3, in the gas"], "method": {"program": "The DFT code, in Gaussian basis sets, with all electrons and scalar relativity (X2C).", "structures": "Shapes, conformers and spins were searched with the learned potential OrbMol-v2. The lowest few of each spin were then relaxed in PBE0-D3(BJ), which also gave the harmonic vibrations. That used x2c-TZVPPall on C and H, and the energies' basis on other atoms.", "energies": "Single points on those structures, each with a search for lower electronic states, in x2c-TZVPPall (quadruple zeta from K on) with added diffuse functions, and with no counterpoise correction. Open shells are unrestricted, and so is a singlet where that lowers it. Each species has the spin that is lowest in ωB97M-V, which is the main method. ωB97M(2) is a double hybrid.", "CCSD(T)": "On restricted Hartree–Fock orbitals, in x2c-TZVPPall, plus MP2's change on going to x2c-QZVPPall with added diffuse functions. Hf to Hg instead have cc-pwCVTZ-PP and cc-pwCVQZ-PP, with core potentials. The valence is correlated, with any shells just under it, and the rest is frozen. It isn't extrapolated to a complete basis.", "thermal_terms": "An ideal gas at 1 bar, of rigid rotors with PBE0-D3(BJ)'s unscaled harmonic vibrations. The entropy of modes under about 100 cm⁻¹ is damped by Grimme's formula. Only one conformer counts, so entropies and free energies of floppy molecules are rough. All the methods share these terms, and the spin–orbit shift.", "charges_and_bond_orders": "Intrinsic charges and spin populations come from the DFT code's own form of intrinsic atomic orbitals, and bond orders are Wiberg–Mayer indices in similar orbitals.", "spin_orbit_coupling": "Only degenerate radicals' first-order lowering is counted, from their PBE0 orbitals, or for a free atom from the DFT code's built-in PBE atom."}, "check_against_measurements": "This kind of step is unchecked, as the check had no such case. On 16 measured enthalpies of reductive elimination (of H2, CH4, SiH4 or a halogen, mostly from groups 13 and 14), ωB97M-V is off by a mean of 11 kJ/mol (3.7%), and passes the marks that were set beforehand.", "check_of_the_search": "Of 139 random reactions that were searched again, with 2.5 times the effort and other random starts, 0 of 263 species and 2 of 32 saddles came out over 4 kJ/mol lower. The largest fall in a barrier was 41 kJ/mol (13%). The reaction enthalpies moved by a mean of 0.1 kJ/mol (0.04%). That leaves out 1 whose repeat hadn't ended.", "products_less_reactants": {"enthalpy_at_298_K_kJ_per_mol": {"ωB97M-V": 199.6, "PBE0-D3(BJ)": 203.0, "r²SCAN-D4": 204.6, "ωB97M(2)": 197.4, "CCSD(T)": 197.0}, "agreement": "The 5 values agree on its sign. They span 8 kJ/mol, or 4% of ωB97M-V's.", "its_parts_kJ_per_mol": {"ωB97M-V electronic energy": 218.2, "spin–orbit shift": 0.0, "PBE0-D3(BJ) zero-point energy": -20.5, "heating to 298 K": 1.9}, "PBE0-D3(BJ)_entropy_at_298_K_J_per_mol_K": 149, "ωB97M-V_Gibbs_energy_at_1_bar_kJ_per_mol": {"298 K": 155, "500 K": 124, "700 K": 92}, "D3(BJ)_dispersion's_part_of_PBE0's_value_kJ_per_mol": 8.6}, "barrier": {"path": "One step, in the reactant's spin, in which a hydrogen moves from the ligand's β carbon to the centre, through a four-membered ring. No other mechanism was searched, and one may be faster.", "search": "It's the lowest found in 16 tries with the learned potential OrbMol-v2, refined in PBE0-D3(BJ). It was followed downhill to both sides in PBE0-D3(BJ) too.", "check_against_measurements": "This reaction counts as unchecked, as the check had too few cases like it. A check on 9 measured activation energies (of β-hydride elimination from alkyls of B, Al and Ga, and of the decay of SiH4, Si2H6 and GeH4) missed its marks, as only 5 gave a saddle in PBE0. With ωB97M-V added for such saddles, 9 of the same cases give one, and ωB97M-V is off by a mean of 10 kJ/mol (6.3%), and most on Si2H6, whose saddle lies under its products. Its changes between like molecules are 83% off, and too few are clear for a verdict.", "from_the_separate_reactants_to_the_saddle_without_tunnelling": {"enthalpy_at_298_K_kJ_per_mol": {"ωB97M-V": 338.6, "PBE0-D3(BJ)": 327.2, "r²SCAN-D4": 323.9, "ωB97M(2)": 343.4, "CCSD(T)": 346.3}, "agreement": "The 5 values agree on its sign. They span 22 kJ/mol, or 7% of ωB97M-V's.", "its_parts_kJ_per_mol": {"ωB97M-V electronic energy": 354.9, "spin–orbit shift": 0.0, "PBE0-D3(BJ) zero-point energy": -14.9, "heating to 298 K": -1.4}, "PBE0-D3(BJ)_entropy_at_298_K_J_per_mol_K": -12, "ωB97M-V_Gibbs_energy_at_1_bar_kJ_per_mol": {"298 K": 342, "500 K": 344, "700 K": 346}, "D3(BJ)_dispersion's_part_of_PBE0's_value_kJ_per_mol": -1.4}, "saddle_in_PBE0-D3(BJ)": {"imaginary_wavenumber_cm⁻¹": 483, "breaking": [{"bond": "C–H", "length_Å": 1.581, "order": 0.27}, {"bond": "Si–O", "length_Å": 2.078, "order": 0.24}], "forming": [{"bond": "Si–H", "length_Å": 1.557, "order": 0.52}], "moving_hydrogen's_intrinsic_charge_e": -0.08, "centre's_intrinsic_charge_e": 1.16, "atoms_Å": "Si 0.000 0.000 0.000; Cl -1.406 1.133 -1.052; Cl 0.734 1.405 1.268; Cl 1.112 -0.730 -1.527; C -0.217 -1.745 1.477; O 0.963 -1.422 1.170; H -0.708 -1.320 2.367; H -1.158 -0.894 0.533; H -0.657 -2.687 1.113"}}, "rates": {"method": "Transition-state theory for this one path, with no tunnelling or recrossing. It's capped where the step or its reverse would outrun the collisions of hard spheres 5 Å across. It's the forward rate alone, in the high-pressure limit, so a small molecule at a reactor's pressure can be far slower, and a surface far faster. The rates aren't checked against measurements, and an error of 10 kJ/mol changes one 8-fold at 300 °C. The methods share their entropies, whose error can be tenfold too, and isn't in the spread.", "200 °C": {"log10_of_the_rate_per_s": {"ωB97M-V": -25.0, "PBE0-D3(BJ)": -23.7, "r²SCAN-D4": -23.3, "ωB97M(2)": -25.5, "CCSD(T)": -25.8}, "spread_across_methods_in_powers_of_ten": 2.5, "in_ωB97M-V": {"set_by": "the saddle", "ΔH_kJ_per_mol": 338, "log10_of_the_prefactor_of_exp(−ΔH/RT)_per_s": 12.4}}, "300 °C": {"log10_of_the_rate_per_s": {"ωB97M-V": -18.4, "PBE0-D3(BJ)": -17.3, "r²SCAN-D4": -17.0, "ωB97M(2)": -18.8, "CCSD(T)": -19.1}, "spread_across_methods_in_powers_of_ten": 2.0, "in_ωB97M-V": {"set_by": "the saddle", "ΔH_kJ_per_mol": 338, "log10_of_the_prefactor_of_exp(−ΔH/RT)_per_s": 12.5}}, "400 °C": {"log10_of_the_rate_per_s": {"ωB97M-V": -13.7, "PBE0-D3(BJ)": -12.8, "r²SCAN-D4": -12.6, "ωB97M(2)": -14.1, "CCSD(T)": -14.3}, "spread_across_methods_in_powers_of_ten": 1.7, "in_ωB97M-V": {"set_by": "the saddle", "ΔH_kJ_per_mol": 338, "log10_of_the_prefactor_of_exp(−ΔH/RT)_per_s": 12.5}}}, "species": [{"species": "SiCl3(OMe)", "name": "trichloro(methoxy)silane", "formula": "CH3Cl3OSi", "spin": "singlet", "starts_relaxed": {"by the learned potential": 16, "by DFT, until clearly higher": 1}, "in_PBE0-D3(BJ)": {"bonds_to_the_centre": [{"ligand": "Cl", "count": 2, "distances_Å": {"Si–Cl": 2.033}, "bond_order": 0.88, "relaxed_force_constant_N_per_m": 292, "ligand's_intrinsic_charge_e": -0.31}, {"ligand": "Cl", "count": 1, "distances_Å": {"Si–Cl": 2.017}, "bond_order": 0.92, "relaxed_force_constant_N_per_m": 315, "ligand's_intrinsic_charge_e": -0.29}, {"ligand": "OMe", "count": 1, "distances_Å": {"Si–O": 1.607}, "bond_order": 0.8, "relaxed_force_constant_N_per_m": 524, "ligand's_intrinsic_charge_e": -0.42}], "angles_degrees": {"Cl–Si–Cl": [108, 110], "Cl–Si–O": [107, 111]}, "centre's_charge_e": {"intrinsic": 1.32, "Bader": 3.05}, "dipole_moment_D": 1.89, "highest_filled_level_eV": -9.09, "orbital_gap_eV": 8.67, "zero_point_energy_kJ_per_mol": 127.5, "entropy_at_298_K_J_per_mol_K": 384, "strongest_harmonic_infrared_bands_[cm⁻¹,km/mol]": [[604, 204], [635, 207], [831, 75], [1150, 233], [1215, 109]], "atoms_Å": "Si 0.000 0.000 0.000; Cl -1.722 0.595 -0.901; Cl 0.445 1.355 1.449; Cl 1.496 -0.076 -1.351; C -1.103 -1.845 1.612; O -0.160 -1.474 0.621; H -0.946 -1.276 2.531; H -2.123 -1.684 1.257; H -0.959 -2.904 1.818"}}, {"species": "SiHCl3", "name": "trichlorosilane (TCS)", "formula": "HCl3Si", "spin": "singlet", "starts_relaxed": {"by the learned potential": 16, "by DFT, until clearly higher": 3}, "in_PBE0-D3(BJ)": {"bonds_to_the_centre": [{"ligand": "H", "count": 1, "distances_Å": {"Si–H": 1.468}, "bond_order": 0.87, "relaxed_force_constant_N_per_m": 304, "ligand's_intrinsic_charge_e": -0.12}, {"ligand": "Cl", "count": 3, "distances_Å": {"Si–Cl": 2.03}, "bond_order": 0.91, "relaxed_force_constant_N_per_m": 300, "ligand's_intrinsic_charge_e": -0.3}], "angles_degrees": {"Cl–Si–Cl": [109, 110], "Cl–Si–H": [109]}, "centre's_charge_e": {"intrinsic": 1.02, "Bader": 2.89}, "dipole_moment_D": 0.8, "highest_filled_level_eV": -9.41, "orbital_gap_eV": 8.99, "zero_point_energy_kJ_per_mol": 37.0, "entropy_at_298_K_J_per_mol_K": 315, "strongest_harmonic_infrared_bands_[cm⁻¹,km/mol]": [[248, 6], [493, 23], [600, 275], [796, 242], [2303, 48]], "atoms_Å": "Si 0.000 0.000 0.000; H 1.067 -0.808 -0.602; Cl 0.618 1.927 0.159; Cl -0.438 -0.725 1.845; Cl -1.654 -0.085 -1.173"}}, {"species": "HCHO", "name": "formaldehyde", "formula": "CH2O", "smiles": "C=O", "spin": "singlet"}], "run_times": ["search over shapes, conformers and spins, with the learned potential OrbMol-v2, 3 runs (4 to 9 atoms): 12 to 46 s each on 4 vCPUs (AMD EPYC, Intel Xeon).", "PBE0-D3(BJ) relaxations and vibrations, in the DFT code, 3 runs (4 to 9 atoms): 8 to 114 s each on 4 vCPUs (AMD EPYC).", "single points in four functionals, with PBE0's charges and bond orders, in the DFT code, 4 runs (4 to 9 atoms): 11 to 72 s each on 4 vCPUs (AMD EPYC).", "CCSD(T) in a triple-zeta basis, and MP2 in a quadruple-zeta one, in the DFT code, 2 runs (9 atoms): 38 to 40 s each on 16 vCPUs (AMD EPYC).", "CCSD(T) in a triple-zeta basis, and MP2 in a quadruple-zeta one, in the DFT code (5 atoms): 10 s on 8 vCPUs (AMD EPYC).", "CCSD(T) in a triple-zeta basis, and MP2 in a quadruple-zeta one, in the DFT code (4 atoms): 4 s on 4 vCPUs (AMD EPYC).", "search for the saddle point, with the learned potential OrbMol-v2 (9 atoms): 119 s on 4 vCPUs (AMD EPYC).", "PBE0-D3(BJ) saddle search and vibrations, in the DFT code (9 atoms): 215 s on 4 vCPUs (AMD EPYC)."]}